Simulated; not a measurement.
{"formula": "Ca2Pd4Sn3Sb", "space_group": "P-4m2", "property": "relaxed structure and formation energy", "method": {"name": "r²SCAN", "program": "dft", "known_error": "On alloys and other crystals with few anions or none in our tests, it missed measured formation enthalpies by 0.05 eV per atom and volumes by 1.5% on average. Its competing phases and elements may have used any of our builds. Put on one zero, their energies agreed within 0.13 meV per atom in nine of ten, but about one magnetic run in fifty ended in another state."}, "notes": ["A learned potential took the relaxation's first steps, and DFT finished it. No distortion of lower symmetry was looked for, except any that an order of spins or orbitals brings, so the crystal may be unstable against one.", "The values with spin–orbit coupling rest on a further run, with no atom moved. All the others leave it out.", "The hull is built from a list of measured and predicted phases of these elements, in the same method. Most of those were relaxed by a learned potential and then loosely by DFT, which in a few left the potential's cell as it was.", "In our tests the cohesive energies of 22 transition metals missed by 0.4 eV per atom on average, and a compound carries its elements' errors in proportion.", "The states at the Fermi level are averaged over about 0.1 eV.", "A label such as Pd1 counts that element's sites, in the structure's order.", "Our list of phases has no other structure of this formula, so none was compared.", "r²SCAN puts grey tin, the reference for Sn, about 0.1 eV per atom too far below white tin, the metal (against the real difference in Mehl et al., arXiv:2010.07168). So a metal's formation energy can be about 0.1 eV too high for each Sn atom, as our fit to measured intermetallics also finds, with a wide scatter. That changes its energy above the hull only where elemental Sn is a competing phase."], "structure": {"cell": {"a": 4.581, "c": 10.731}, "sites": [["Ca", "2g", 0, 0.5, 0.2427], ["Pd", "1a", 0, 0, 0], ["Pd", "1b", 0.5, 0.5, 0], ["Pd", "2g", 0, 0.5, 0.6334], ["Sn", "1c", 0.5, 0.5, 0.5], ["Sn", "2g", 0, 0.5, 0.8764], ["Sb", "1d", 0, 0, 0.5]], "relaxed_in": "r²SCAN", "before_relaxation": {"source": "a calculated one from the Alexandria database", "space_group": "P-4m2", "cell": {"a": 4.587, "c": 10.941}, "sites": [["Ca", "2g", 0, 0.5, 0.241], ["Pd", "1a", 0, 0, 0], ["Pd", "1b", 0.5, 0.5, 0], ["Pd", "2g", 0, 0.5, 0.6359], ["Sn", "1c", 0.5, 0.5, 0.5], ["Sn", "2g", 0, 0.5, 0.8758], ["Sb", "1d", 0, 0, 0.5]]}}, "values": {"formation_energy_eV_per_atom": -0.693, "energy_above_hull_meV_per_atom": 65, "cohesive_energy_eV_per_atom": 3.98, "band_gap_eV": 0.0, "states_at_fermi_level_per_eV_per_atom": 0.42, "unenhanced_sommerfeld_coefficient_mJ_per_K2_per_mol_of_atoms": 0.99, "density_g_per_cm3": 7.25, "volume_Å3_per_atom": 22.53, "magnetic_order": "none", "formation_energy_with_spin_orbit_eV_per_atom": -0.688, "band_gap_with_spin_orbit_eV": 0.0, "states_at_fermi_level_with_spin_orbit_per_eV_per_atom": 0.42, "dimensions_of_bonding": 3, "is_polar": false, "nearest_neighbours_Å": {"Pd–Sn": 2.61, "Pd–Sb": 2.7, "Ca–Pd": 3.47}, "neighbours": {"Ca": "8 Pd (4 at 3.47 and 4 at 3.50 Å), 6 Sn (4 at 3.48 and 2 at 3.59 Å) and 2 Sb at 3.59 Å [1 more Sn at 3.93 Å]", "Pd1 and Pd2": "4 Sn at 2.65 Å, 4 Pd at 3.24 Å and 4 Ca at 3.47 Å", "Pd3": "3 Sn (1 at 2.61 and 2 at 2.70 Å), 2 Sb at 2.70 Å and 4 Ca at 3.50 Å", "Sn1": "4 Pd at 2.70 Å, 4 Sb at 3.24 Å and 4 Ca at 3.59 Å [distorted cuboctahedron]", "Sn2": "5 Pd (1 at 2.61 and 4 at 2.65 Å) and 4 Ca at 3.48 Å [1 more Ca at 3.93 Å]", "Sb": "4 Pd at 2.70 Å, 4 Sn at 3.24 Å and 4 Ca at 3.59 Å [distorted cuboctahedron]"}, "lowest_mixture_of_other_formulas": [{"formula": "PdSn", "space_group": "Pnma", "share_of_atoms": 0.4, "formation_energy_eV_per_atom": -0.503, "structure_is_from": "the Materials Project"}, {"formula": "CaPdSb", "space_group": "Pnma", "share_of_atoms": 0.3, "formation_energy_eV_per_atom": -1.014, "structure_is_from": "the Materials Project"}, {"formula": "CaPdSn", "space_group": "Pnma", "share_of_atoms": 0.3, "formation_energy_eV_per_atom": -0.843, "structure_is_from": "the Materials Project"}], "energy_above_that_mixture_meV_per_atom": 65}, "notes_on_the_results": {"notes": ["The formation energy is relative to fcc Ca, fcc Pd (ferromagnetic in r²SCAN, unlike the real metal; the moments lower that metal by about 10 meV per Pd atom), grey Sn and rhombohedral Sb.", "No lower state came from starting with parallel spins."]}, "run_times": {"relaxation_and_ground_state": ["The learned potential PET-MAD, first guess at the structure, which DFT may not use (10 atoms): 19 s on 4 vCPUs (AMD EPYC).", "r²SCAN single point, 5 runs (10 atoms): from 17 s (144 k-points, light settings) to 34 s (384 k-points) on 4 vCPUs (Intel Xeon), summing to 2.1 min.", "r²SCAN relaxation (10 atoms, 192 k-points, 6 steps): 15 s on 16 vCPUs (Intel Xeon).", "r²SCAN single point with band energies (10 atoms, 196 k-points, bands at 121 k-points): 37 s on 16 vCPUs (Intel Xeon).", "r²SCAN single point with density of states (10 atoms, 147 k-points, 1,176-point k-mesh for the density of states): 11 s on 16 vCPUs (AMD EPYC).", "r²SCAN+SOC single point with density of states (10 atoms, 147 k-points, 1,176-point k-mesh for the density of states): 52 s on 16 vCPUs (Intel Xeon).", "Together these used 40 vCPU-minutes."]}}